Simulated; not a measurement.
{"formula": "C6H18Mn2O16", "space_group": "P-1", "property": "Bader charges", "method": {"name": "r²SCAN+U+rVV10 (U = 1.7 eV on Mn), with Bader's analysis of the density", "program": "our DFT code", "known_error": "In our tests on over 100 crystals, our DFT code's and VASP's mean charges of an element differed by 0.01 e in the median, and by about 0.3 e at most, in perchlorates, where our DFT code's match a calculation with all the electrons."}, "notes": ["Sites are numbered by element in the order of the structure's list, and are given only where an element's atoms differ by 0.05 e or more.", "A Bader charge is not an oxidation state: in a salt it's usually smaller, and in an alloy it also counts how the atoms share the space.", "Our own script averages the atoms' charges, and gives any maximum of the density on a bond between two like atoms of a non-metal or metalloid to those atoms.", "The remaining notes are on the crystal's structure and ground state.", "In our tests on oxides of divalent Mn or Ni, the gap in r²SCAN with a U was mostly too narrow, by up to 1.8 eV.", "r²SCAN+U+rVV10 can choose the wrong magnetic order, or give one to a crystal that really has none."], "caution": "The crystal's structure or ground state is in some doubt; see the notes after the results.", "structure": {"cell": {"a": 6.147, "b": 7.907, "c": 8.022, "alpha": 108.86, "beta": 96.23, "gamma": 96.41}, "sites": [["Mn", "2i", 0.1946, 0.2394, 0.3018], ["H", "2i", 0.0529, 0.0575, 0.6806], ["H", "2i", 0.0153, 0.4087, 0.6224], ["H", "2i", 0.1575, 0.8725, 0.2562], ["H", "2i", 0.1776, 0.7438, 0.9143], ["H", "2i", 0.2049, 0.9393, 0.9029], ["H", "2i", 0.2214, 0.3166, 0.652], ["H", "2i", 0.3526, 0.7662, 0.6823], ["H", "2i", 0.3828, 0.6544, 0.4882], ["H", "2i", 0.4383, 0.5558, 0.8368], ["C", "2i", 0.2658, 0.5521, 0.1459], ["C", "2i", 0.3386, 0.2558, 0.9462], ["C", "2i", 0.4432, 0.452, 0.055], ["O", "2i", 0.1069, 0.9808, 0.3315], ["O", "2i", 0.1516, 0.3767, 0.5745], ["O", "2i", 0.1597, 0.8091, 0.8291], ["O", "2i", 0.1877, 0.6671, 0.0921], ["O", "2i", 0.207, 0.5103, 0.2773], ["O", "2i", 0.2805, 0.1548, 0.0341], ["O", "2i", 0.3149, 0.2035, 0.7802], ["O", "2i", 0.4618, 0.741, 0.6001]], "relaxed_in": "r²SCAN+U+rVV10 (U = 1.7 eV on Mn)", "starting_structure": "a measured one from the Crystallography Open Database"}, "values": {"mean_charges_e": {"Mn": 1.61, "H": 0.58, "C": 1.16, "O": -1.28}, "charges_of_unlike_sites_e": {"H1": 0.63, "H2": 0.64, "H3": 0.64, "H4": 0.64, "H5": 0.64, "H6": 0.64, "H7": 0.64, "H8": 0.63, "H9": 0.08, "C1": 1.74, "C2": 1.74, "C3": -0.01}, "mean_basin_volumes_Å3": {"Mn": 10.2, "H": 2.0, "C": 5.3, "O": 16.7}}, "ground_state": {"method": "r²SCAN+U+rVV10", "program": "our DFT code", "energy_above_hull_meV_per_atom": 49, "magnetic_order": "ferromagnetic", "kind_of_order_is_decided_in_this_method": false}, "notes_on_the_results": {"notes": ["The remaining notes are on the crystal's structure and ground state.", "The magnetic order is undecided, since the lowest states are too close to rank with confidence.", "The gap depends on the order: in r²SCAN+U+rVV10 and on the same k-points, another state, with opposed spins and no net moment, has a gap that is 0.06 eV wider."]}, "run_times": {"this_property": ["Our DFT code, r²SCAN+U+rVV10 single point with Bader charges (42 atoms, 120 k-points, spin-polarised): 57 s on 16 vCPUs (AMD EPYC)."]}}